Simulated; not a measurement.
{"formula": "ScMn6Ga2Ge4", "space_group": "P-6m2", "property": "relaxed structure and formation energy", "method": {"name": "r²SCAN", "program": "dft", "known_error": "On magnetic metals in our tests, it missed measured formation enthalpies by 0.08 eV per atom and volumes by 2% on average. Its competing phases and elements may have used any of our builds. Put on one zero, their energies agreed within 0.13 meV per atom in nine of ten, but about one magnetic run in fifty ended in another state."}, "notes": ["A learned potential took the relaxation's first steps, and DFT finished it. No distortion of lower symmetry was looked for, except any that an order of spins or orbitals brings, so the crystal may be unstable against one.", "The hull is built from a list of measured and predicted phases of these elements, in the same method. Most of those were relaxed by a learned potential and then loosely by DFT, which in a few left the potential's cell as it was.", "In our tests the cohesive energies of 22 transition metals missed by 0.4 eV per atom on average, and a compound carries its elements' errors in proportion.", "The states at the Fermi level are averaged over about 0.1 eV.", "A label such as Ga1 counts that element's sites, in the structure's order.", "Our list of phases has no other structure of this formula, so none was compared.", "A non-collinear magnetic order, of which none was calculated, may be lower.", "r²SCAN can give a metal moments that are too large, or that the real one lacks, and can choose the wrong order.", "r²SCAN's large moments on Mn made several metals' volumes over 5% too large in our tests."], "caution": "Some of these results are doubtful; see the notes after them.", "structure": {"cell": {"a": 5.211, "c": 8.235}, "sites": [["Sc", "1a", 0, 0, 0], ["Mn", "6n", 0.5017, 0.4983, 0.2493], ["Ga", "1c", "1/3", "2/3", 0], ["Ga", "1d", "1/3", "2/3", 0.5], ["Ge", "1e", "2/3", "1/3", 0], ["Ge", "1f", "2/3", "1/3", 0.5], ["Ge", "2g", 0, 0, 0.3404]], "relaxed_in": "r²SCAN", "before_relaxation": {"source": "a calculated one, made by putting other elements into a structure from the Materials Project or the Crystallography Open Database and relaxing it with the learned potential PET-OMat", "space_group": "P-6m2", "cell": {"a": 5.089, "c": 8.204}, "sites": [["Sc", "1a", 0, 0, 0], ["Mn", "6n", 0.5012, 0.4988, 0.2491], ["Ga", "1c", "1/3", "2/3", 0], ["Ga", "1d", "1/3", "2/3", 0.5], ["Ge", "1e", "2/3", "1/3", 0], ["Ge", "1f", "2/3", "1/3", 0.5], ["Ge", "2g", 0, 0, 0.3371]]}}, "values": {"formation_energy_eV_per_atom": -0.272, "energy_above_hull_meV_per_atom": 43, "cohesive_energy_eV_per_atom": 3.7, "band_gap_eV": 0.0, "states_at_fermi_level_per_eV_per_atom": 0.55, "unenhanced_sommerfeld_coefficient_mJ_per_K2_per_mol_of_atoms": 1.29, "density_g_per_cm3": 6.9, "volume_Å3_per_atom": 14.9, "magnetic_order": "antiferromagnetic", "kind_of_order_is_decided_in_this_method": true, "net_moment_μB_per_formula_unit": 0.0, "dimensions_of_bonding": 3, "is_polar": false, "nearest_neighbours_Å": {"Mn–Ge": 2.54, "Mn–Ga": 2.55, "Ge–Ge": 2.63, "Sc–Ge": 2.8}, "neighbours": {"Sc": "5 Ge (2 at 2.80 and 3 at 3.01 Å), 3 Ga at 3.01 Å and 12 Mn at 3.32 Å", "Mn": "4 Ge (1 at 2.54, 1 at 2.55 and 2 at 2.71 Å), 2 Ga at 2.55 and 2.56 Å, 4 Mn (2 at 2.58 and 2 at 2.63 Å) and 2 Sc at 3.32 Å [distorted icosahedron]", "Ga1": "6 Mn at 2.55 Å, 3 Ge at 3.01 Å and 3 Sc at 3.01 Å", "Ga2": "6 Mn at 2.56 Å and 9 Ge (3 at 3.01 and 6 at 3.28 Å)", "Ge1": "6 Mn at 2.54 Å, 3 Sc at 3.01 Å and 3 Ga at 3.01 Å", "Ge2": "6 Mn at 2.55 Å and 3 Ga at 3.01 Å", "Ge3": "1 Ge at 2.63 Å, 6 Mn at 2.71 Å, 1 Sc at 2.80 Å and 3 Ga at 3.28 Å"}, "lowest_mixture_of_other_formulas": [{"formula": "Mn5Ge3", "space_group": "P6_3/mcm", "share_of_atoms": 0.369, "formation_energy_eV_per_atom": -0.193, "structure_is_from": "the Materials Project"}, {"formula": "MnGa", "space_group": "P4/mmm", "share_of_atoms": 0.308, "formation_energy_eV_per_atom": -0.236, "structure_is_from": "the Materials Project"}, {"formula": "ScMnGe2", "space_group": "Pbam", "share_of_atoms": 0.308, "formation_energy_eV_per_atom": -0.553, "structure_is_from": "the Materials Project"}, {"formula": "Ge", "share_of_atoms": 0.015}], "energy_above_that_mixture_meV_per_atom": 43}, "notes_on_the_results": {"notes": ["The formation energy is relative to hcp Sc (ferromagnetic in r²SCAN, unlike the real metal; the moments lower that metal by about 40 meV per Sc atom), antiferromagnetic δ-Mn (lower in r²SCAN than its usual form), α-Ga and diamond Ge.", "In its magnetic order, a distortion shifts atoms by up to 0.08 Å, which is averaged out in the structure that is given."]}, "run_times": {"relaxation_and_ground_state": ["The learned potential PET-OMat, first guess at the structure, which DFT may not use (13 atoms): 8 s on 4 vCPUs (AMD EPYC).", "r²SCAN single point, 8 runs (13 atoms, spin-polarised): from 32 s (75 k-points) to 4.3 min (240 k-points, light settings) on 4 vCPUs (AMD EPYC), summing to 16 min.", "r²SCAN relaxation, 4 runs (spin-polarised): from 20 s (13 atoms, 320 k-points, 6 steps) to 82 s (13 atoms, 320 k-points, 8 steps) on 16 vCPUs (AMD EPYC), summing to 3.0 min.", "r²SCAN single point, 9 runs (13 atoms): from 14 s (245 k-points, light settings) to 31 s (196 k-points, spin-polarised, light settings) on 4 vCPUs (AMD EPYC), summing to 3.8 min.", "r²SCAN single point, 23 runs (spin-polarised): from 14 s (13 atoms, 245 k-points, light settings) to 63 s (26 atoms, 300 k-points) on 16 vCPUs (AMD EPYC), summing to 10 min.", "r²SCAN single point with band energies (26 atoms, 300 k-points, bands at 135 k-points, spin-polarised): 3.8 min on 16 vCPUs (AMD EPYC).", "Together these used 5.8 vCPU-hours."]}}